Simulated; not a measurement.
{"material": "amorphous Ta₅₈Ge₃₀Zr₁₂ oxide", "nominal_atomic_percent": {"Ge": 9.12, "O": 69.6, "Ta": 17.63, "Zr": 3.65}, "how_its_cells_were_made": "The learned potential PET-MAD-S 1.6 cooled 6 melts of about 102 atoms (starting temperature 4100 to 4300 K) at 89 to 95 K/ps, with its pressure corrected to DFT's, to 45% of their starting temperature, and then to 300 K in a few ps. VASP, in r²SCAN+rVV10 without spin, then relaxed each glass's atoms and volume at 0 K. Springs kept the hot anions from pairing. So fast a quench leaves more disorder than a real glass has, and the composition may really crystallise or unmix.", "cell": "Number 1 of 6. One cell's values scatter about the glass's.", "atoms_in_the_cell": {"Ge": 9, "O": 71, "Ta": 18, "Zr": 4}, "structure": {"method": "A learned potential's quench, last relaxed in r²SCAN+rVV10 by our DFT code.", "cubic_cell_side_angstrom": 11.192, "positions_angstrom": {"Ge": [[3.08, 0.59, 1.59], [9.03, 10.66, 8.25], [7.97, 6.72, 7.42], [2.18, 6.58, 2.19], [9.41, 3.64, 1.73], [0.59, 4.9, 0.01], [4.85, 5.62, 1.57], [2.95, 0.89, 9.6], [11.14, 6.68, 6.72]], "O": [[8.32, 2.44, 5.58], [11.01, 3.73, 4.89], [4.95, 6.45, 6.88], [6.0, 1.91, 7.2], [0.03, 5.03, 7.33], [4.39, 7.78, 9.83], [1.19, 8.87, 4.42], [3.96, 8.09, 4.84], [4.37, 10.75, 9.99], [2.16, 3.05, 6.27], [2.2, 5.59, 6.16], [4.0, 4.0, 7.73], [4.28, 1.57, 2.32], [6.4, 9.29, 0.25], [9.7, 7.25, 7.68], [8.01, 11.18, 4.39], [8.63, 10.73, 1.78], [1.08, 7.96, 7.01], [0.47, 8.63, 9.36], [7.04, 1.11, 9.79], [9.57, 0.59, 9.47], [2.11, 5.77, 0.58], [9.01, 4.7, 3.23], [8.92, 6.28, 10.04], [10.77, 6.72, 5.0], [9.2, 7.68, 2.57], [7.08, 8.08, 6.7], [1.97, 10.7, 9.0], [6.03, 9.6, 8.53], [2.49, 6.02, 8.84], [9.29, 8.95, 4.94], [9.45, 2.74, 0.1], [3.73, 8.76, 7.33], [4.29, 0.08, 7.1], [5.43, 5.58, 11.13], [0.69, 7.46, 2.23], [4.05, 4.15, 1.93], [0.98, 3.84, 9.93], [9.45, 2.11, 2.64], [2.15, 5.74, 3.7], [8.07, 4.69, 1.03], [6.96, 9.03, 3.0], [4.41, 4.74, 4.63], [11.0, 4.43, 1.48], [2.26, 2.04, 8.38], [6.34, 2.59, 3.66], [2.67, 8.72, 0.2], [6.11, 5.56, 2.77], [0.13, 6.49, 10.51], [2.55, 1.26, 0.06], [9.47, 2.97, 8.18], [10.98, 0.7, 4.6], [2.43, 2.91, 3.65], [7.48, 7.0, 4.43], [4.48, 2.06, 5.24], [7.65, 0.05, 7.35], [5.87, 10.12, 5.33], [8.74, 9.13, 9.02], [4.5, 1.69, 9.05], [1.58, 0.28, 2.39], [1.85, 10.58, 6.17], [10.53, 10.4, 7.33], [6.81, 6.63, 8.81], [3.89, 7.07, 1.96], [7.39, 3.85, 9.77], [9.53, 8.68, 0.27], [4.1, 10.35, 1.53], [10.75, 10.03, 3.03], [8.23, 5.25, 6.59], [7.41, 7.02, 1.0], [3.24, 10.81, 4.23]], "Ta": [[3.92, 2.29, 7.13], [4.51, 3.03, 3.46], [7.9, 6.13, 2.75], [5.91, 0.36, 8.49], [1.61, 4.09, 4.77], [10.76, 8.12, 3.67], [7.45, 8.88, 4.85], [5.24, 7.95, 8.17], [7.91, 9.01, 1.35], [7.27, 5.49, 10.6], [3.81, 6.28, 5.46], [4.47, 9.36, 0.01], [4.0, 9.92, 5.68], [1.04, 9.78, 7.67], [1.24, 10.75, 4.13], [9.48, 0.38, 3.31], [8.65, 2.27, 9.72], [9.92, 7.88, 9.87]], "Zr": [[1.92, 4.27, 8.15], [2.0, 7.37, 10.12], [6.7, 1.43, 5.28], [9.51, 3.75, 6.33]]}}, "density": {"method": "The volume that VASP's r²SCAN+rVV10 gave after the learned potential's quench.", "known_error": "It was 4% from the measured density (root mean square) in 45 oxide glasses and dense films.", "g_per_cm3": 6.41}, "thermal_conductivity": {"method": "Calculated by the harmonic theory of Allen and Feldman, in r²SCAN+rVV10 without spin, by our plane-wave PAW DFT code. That relaxed the cell's atoms again at its volume, to 0.003 eV/Å, and found its force constants by perturbation theory, at 500 eV and Γ. They were interpolated to 4×4×4 wavevectors, with the long-ranged forces of the Born charges. A mode's diffusivity sums its couplings to the others by the heat flux, and we gave that sum's delta function a Gaussian's standard deviation of 1.1 meV, which is four spacings of the lower half of the modes. The modes have Bose–Einstein statistics, and the structure is frozen at every temperature. Anharmonicity, the long free paths of sound waves, any electrons' heat and a film's interfaces are left out.", "known_error": "It usually reads low, and it failed its check on films. For about 55 bulk oxide glasses at room temperature, it gave a median 0.8 of the measured value, and 0.65 to 1.1 for eight in ten. About a quarter of those were measured as diffusivities, which we multiplied by our own heat capacities. For 19 oxide and nitride films the median was 0.8 too, but that range was 0.5 to 1.6, and it predicted the changes between one laboratory's films no better than assuming none. In–Zn and In–Ga–Zn oxides read 0.45 to 0.75, and no oxide of Hf or Zr could be checked. Other temperatures are nearly unchecked, and the cold values can be much lower still, as Si₃N₄'s was at 100 K.", "at_300_k_w_per_m_k": 0.628, "along_x_y_and_z_at_300_k_w_per_m_k": [0.63, 0.639, 0.616], "by_temperature_w_per_m_k": {"100 K": 0.332, "150 K": 0.443, "200 K": 0.523, "250 K": 0.583, "300 K": 0.628, "400 K": 0.689, "500 K": 0.725, "600 K": 0.748}}, "dielectric_response": {"method": "Perturbation theory in r²SCAN+rVV10 by our DFT code, on a shifted 2×2×2 mesh, with the ions' part from the harmonic modes at Γ. One soft mode can dominate that part in a cell.", "known_error": "These weren't themselves checked against measurements. In 356 oxide cells both constants were a median 2% above those of a method in VASP, whose static constant erred by about 25% against measured oxides. That one was 1.6 to 1.8 times too high for five of nine films with much La or Zr, and only 0.4 to 0.6 of the four highest measured constants, those of Nb₂O₅, SrTa₂O₆, LaLuO₃ and a bismuth borate.", "electronic_dielectric_constant": 3.9, "static_dielectric_constant": 14.1, "mean_born_charges_e": {"Ge": 3.94, "O": -2.25, "Ta": 5.78, "Zr": 5.1}}, "run_times": ["r²SCAN+rVV10 relaxation, perturbation theory with a field and Allen–Feldman sums in our DFT code (102 atoms): 635 s on 16 vCPUs (AMD EPYC)."]}